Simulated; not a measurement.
{"formula": "PbTaSe2", "space_group": "P-6m2", "property": "relaxed structure and ground state", "method": {"name": "r²SCAN+D4", "program": "dft", "in_general": "The crystal is relaxed with density functional theory in a plane-wave PAW code, using r²SCAN+D4, with spin. That is r²SCAN, a meta-GGA functional, with the D4 correction for dispersion forces. DFT starts from a learned potential's guess (PET-MAD or PET-OMat) where that lies near the starting structure, and from the starting structure too where the guess goes far. A few collinear magnetic orders are tried wherever a moment survives, and the relaxation keeps the starting symmetry unless such an order lowers it. All this is at 0 K, for perfectly ordered crystals, without zero-point energy, spin–orbit coupling or a Hubbard U. D4 adds an attraction between pairs of atoms, whose strength goes by their elements, their numbers of neighbours and their estimated charges, and a term for triples. For many elements the pairs' strength can change abruptly with the number of neighbours, which put steps of up to 40 meV per atom in the energies of their measured crystals as we scaled the cells. Such steps turned up with Be, Na, Mg, K, Ca, Cr, Mn, Fe, Co, Ni, Rb, Sr, Tc, Ru, Pd, In, Sn, Cs, Ba, Eu, Re, Os, Tl and Pb, though seldom with some of them. Smaller ones, of up to about 7 meV per atom, also turned up with some of the other elements, most often Mo and W."}, "notes": ["The dispersion term of r²SCAN+D4 can change abruptly with an atom's number of neighbours. As we scaled measured crystals' cells, this put steps of up to 13 meV per atom in the energies of some with Pb. We didn't check this crystal or its elements' references for such a step. One could make its cell and energy wrong."], "values": {"volume_Å3_per_atom": 24.23, "density_g_per_cm3": 9.36, "formation_energy_eV_per_atom": -0.775, "band_gap_eV": 0.0, "magnetic_order": "none"}, "structure": {"cell": {"a": 3.454, "c": 9.379}, "sites": [["Pb", "1a", 0, 0, 0], ["Ta", "1d", "1/3", "2/3", 0.5], ["Se", "2g", 0, 0, 0.3242]], "relaxed_in": "r²SCAN+D4", "starting_structure": "a measured one from the Crystallography Open Database", "before_relaxation": {"space_group": "P-6m2", "cell": {"a": 3.44, "c": 9.35}, "sites": [["Pb", "1a", 0, 0, 0], ["Ta", "1d", "1/3", "2/3", 0.5], ["Se", "2g", 0, 0, 0.31]]}}, "measured": ["Measured at an unlisted temperature: a = 3.440 Å and c = 9.350 Å (Physica B and C (Netherland) 99, 121, 1980; COD 1537921). The relaxed volume is 1.1% larger. In the measured cell, the relaxed fractional coordinates put every atom within 0.14 Å of its measured place. One Pb atom's 2 nearest Se in the measured crystal lie at a mean of 2.90 Å, and in the relaxed one the same atoms lie at a mean of 3.04 Å. One Ta atom's 6 nearest Se in the measured crystal lie at a mean of 2.66 Å, and in the relaxed one the same atoms lie at a mean of 2.59 Å. Either the calculation or the measurement may be at fault, since published coordinates are often much less sure than the cell."], "notes_on_the_results": {"notes": ["Relaxed PbTaSe₂: space group P-6m2, 4 atoms in the primitive cell, 24.23 Å³ per atom, 9.36 g/cm³", "Neighbours: Pb has 2 Se at 3.04 Å (180° apart) and 6 Pb at 3.45 Å. Ta has 6 Se at 2.59 Å and 6 Ta at 3.45 Å [TaSe₆ trigonal prism]. Se has 3 Ta at 2.59 Å and 1 Pb at 3.04 Å.", "DFT ends in this structure both from the starting structure and from a learned potential's guess.", "Formation energy: −0.775 eV per atom, from fcc Pb (space group Fm-3m), bcc Ta (space group Im-3m) and trigonal Se (space group P3_121).", "Magnetism: no moments. No lower state came from starting with parallel spins.", "Band gap (r²SCAN+D4): none, so it is a metal. The density of states at the Fermi level, averaged over about 0.1 eV, is 0.44 per eV per atom."]}, "run_times": {"this_calculation": ["r²SCAN+D4 single point, 5 runs (4 atoms): from 6 s (147 k-points, spin-polarised) to 9 s (400 k-points, spin-polarised, light settings) on 4 vCPUs (AMD EPYC), summing to 35 s.", "r²SCAN+D4 relaxation, 2 runs (4 atoms): 7 s (192 k-points, 5 steps) and 11 s (484 k-points, 6 steps) on 4 vCPUs (AMD EPYC).", "r²SCAN+D4 relaxation (4 atoms, 2,527 k-points, 4 steps): 8 s on 16 vCPUs (AMD EPYC).", "r²SCAN+D4 single point with band energies (4 atoms, 720 k-points, bands at 184 k-points): 16 s on 4 vCPUs (AMD EPYC).", "Together these used 6.7 vCPU-minutes."]}}